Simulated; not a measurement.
{"formula": "CaPdAs", "space_group": "P-6m2", "property": "orbital make-up of the electronic states", "method": {"name": "r²SCAN, with Löwdin's projections of the states", "program": "our DFT code", "known_error": "In our tests on 61 crystals, our DFT code and VASP agreed within 0.05 eV on a centre and 1 point on a share nine times in ten, but another choice of orbitals often changes a share by 10 to 60% of itself, and typically moves a centre by 0.1 eV, or by 0.3 for an early metal's d and 0.7 for a metal's p."}, "notes": ["Our DFT code projects the states on free atoms' orbitals, made orthogonal by Löwdin's method, and our own script averages over energy, so counts and shares are approximate.", "A shell's centre is the mean energy of the middle 80% of its filled states, over all its element's atoms, and its marks are the means around their 10% and 90% points. Its count includes its share of the bonds, so a formally empty shell has one too.", "Energies are from the Fermi level, and states are counted down to −12 eV, or −17 for As 4s and As 4p. A shell may have gaps between its marks, so its centre is a mean and needn't be a level. Weight in a distant band can pull a mark far out, and the centre too.", "Densities of states are of both spins, and are converged to about 5%, except beside narrow peaks and in dips. Those at the Fermi level are averaged over about 0.1 eV, so beside a steep edge they take in its tail.", "The rest of the states lies in shells that aren't named, such as most elements' outer s, or in no orbital, as between the atoms. Most metals' empty p shells aren't projected on, so their neighbours' counts and shares take in part of that weight.", "The empty d shell of Ca is projected on for the shares, and not for the counts.", "The d shell of Ca is wide enough to take in part of the neighbours' states, so its weight at the Fermi level can be too high."], "values": {"filled_shells": {"Pd 4d": {"electrons_per_atom": 9.4, "centre_eV": -3.1, "lower_mark_eV": -4.7, "upper_mark_eV": -1.4}, "As 4s": {"electrons_per_atom": 1.7, "centre_eV": -11.11, "lower_mark_eV": -11.5, "upper_mark_eV": -6.7}, "As 4p": {"electrons_per_atom": 4.2, "centre_eV": -2.85, "lower_mark_eV": -4.9, "upper_mark_eV": -0.5}}, "states_at_the_fermi_level_per_eV_per_atom": 0.42, "mean_states_per_eV_per_atom_in_ranges_from_the_fermi_level": {"−1.5 to 0 eV": 0.64, "−0.3 to 0 eV": 0.47, "0 to 0.3 eV": 0.4, "0 to 1.5 eV": 0.28}, "shares_at_the_fermi_level_percent": {"As 4p": 50, "Pd 4d": 26, "Ca 3d": 16, "As 4s": 2, "the rest": 6}, "states_at_the_fermi_level_per_eV_per_atom_of_its_element": {"Ca 3d": 0.21, "Pd 4d": 0.33, "As 4s": 0.02, "As 4p": 0.64}}, "structure": {"cell": {"a": 4.248, "c": 4.073}, "sites": [["Ca", "1a", 0, 0, 0], ["Pd", "1d", "1/3", "2/3", 0.5], ["As", "1f", "2/3", "1/3", 0.5]], "relaxed_in": "r²SCAN", "starting_structure": "a calculated one from the Alexandria database"}, "ground_state": {"method": "r²SCAN", "program": "our DFT code", "energy_above_hull_meV_per_atom": 0, "magnetic_order": "none"}, "notes_on_the_results": {"notes": ["Within 1.5 eV of the Fermi level the density of states, per eV and atom and averaged over about 0.1 eV, is highest (0.85) at −0.95 eV. Within 1.5 eV of the Fermi level it is lowest (0.17) at +0.80 eV."]}, "run_times": {"this_property": ["Our DFT code, r²SCAN single point with density of states, 2 runs (3 atoms, 900 k-points, 5,184-point k-mesh for the density of states): 36 to 49 s each on 4 vCPUs (Intel Xeon).", "Of these, the runs added for the analysis of the shells (methods run: r²SCAN) used 2.4 vCPU-minutes.", "Of these, the runs added for the analysis of the Fermi level (methods run: r²SCAN) used 3.3 vCPU-minutes.", "A calculation may also rest on runs that weren't added for it."]}}